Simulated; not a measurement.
{"formula": "RbKPaCl6", "space_group": "P-31c", "property": "orbital make-up of the electronic states", "method": {"name": "r²SCAN+rVV10, with Löwdin's projections of the states", "program": "our DFT code", "known_error": "In our tests on 61 crystals, our DFT code and VASP agreed within 0.05 eV on a centre and 1 point on a share nine times in ten, but another choice of orbitals often changes a share by 10 to 60% of itself, and typically moves a centre by 0.1 eV, or by 0.3 for an early metal's d and 0.7 for a metal's p."}, "notes": ["Our DFT code projects the states on free atoms' orbitals, made orthogonal by Löwdin's method, and our own script averages over energy, so counts and shares are approximate.", "A shell's centre is the mean energy of the middle 80% of its filled states, over all its element's atoms, and its marks are the means around their 10% and 90% points. Its count includes its share of the bonds, so a formally empty shell has one too.", "Energies are from the valence-band top, and states are counted down to −12 eV, or −17 for Rb 4p, K 3p, Pa 6d and Cl 3p. A shell may have gaps between its marks, so its centre is a mean and needn't be a level. Weight in a distant band can pull a mark far out, and the centre too.", "In reality the 5f states of Pa are much changed by spin–orbit coupling and by correlation, which are left out, so their figures are only a rough guide.", "The shares of the highest filled and the lowest empty state are means over any states that are degenerate with them. Those within 0.3 eV can differ, since a flatter band nearby can outweigh that state.", "The rest of the states lies in shells that aren't named, such as most elements' outer s, or in no orbital, as between the atoms. Most metals' empty p shells aren't projected on, so their neighbours' counts and shares take in part of that weight.", "The d shell of Pa is wide enough to take in part of the neighbours' states, so its weight in the filled states can be too high.", "These states are calculated without spin–orbit coupling, which would split Rb 4p.", "The remaining notes are on the crystal's structure and ground state.", "Few compounds of Pa have been made, so a missing competing phase is likelier than usual.", "A partly filled 5f shell has several states in r²SCAN, and a calculation can end in one that is up to 0.1 eV per atom above the lowest, with another gap and another ranking of the magnetic orders.", "r²SCAN puts the filled 5f levels of protactinium too high and the empty ones too low, so the real gap may be much wider than r²SCAN's, as it was by 1.5 to 2 eV in our tests of three dioxides.", "With spin–orbit coupling a gap in r²SCAN+rVV10 is usually too narrow, so it needn't be nearer the real one than the gap without.", "r²SCAN+rVV10 can choose the wrong magnetic order, or give one to a crystal that really has none."], "caution": "The crystal's structure or ground state is in some doubt; see the notes after the results.", "structure": {"cell": {"a": 7.716, "c": 12.314}, "sites": [["Rb", "2b", 0, 0, 0], ["K", "2c", "1/3", "2/3", 0.25], ["Pa", "2d", "2/3", "1/3", 0.25], ["Cl", "12i", 0.0447, 0.3882, 0.6282]], "relaxed_in": "r²SCAN+rVV10", "starting_structure": "a calculated one from the Alexandria database"}, "values": {"filled_shells": {"Rb 4p": {"electrons_per_atom": 6.0, "centre_eV": -11.26, "lower_mark_eV": -11.3, "upper_mark_eV": -11.2}, "K 3p": {"electrons_per_atom": 6.0, "centre_eV": -13.98, "lower_mark_eV": -14.0, "upper_mark_eV": -13.9}, "Pa 6d": {"electrons_per_atom": 2.1, "centre_eV": null, "lower_mark_eV": null, "upper_mark_eV": -4.4}, "Pa 5f": {"electrons_per_atom": 1.8, "centre_eV": -1.63, "lower_mark_eV": -4.0, "upper_mark_eV": 0.0}, "Cl 3p": {"electrons_per_atom": 5.4, "centre_eV": -4.01, "lower_mark_eV": -5.0, "upper_mark_eV": -3.3}}, "shares_within_0.3_eV_of_the_valence_band_top_percent": {"Pa 5f": 100}, "shares_within_0.3_eV_of_the_conduction_band_bottom_percent": {"Pa 5f": 87, "Cl 3p": 10, "the rest": 3}, "shares_of_the_highest_filled_state_percent": {"Pa 5f": 100}, "shares_of_the_lowest_empty_state_percent": {"Pa 5f": 86, "Cl 3p": 10, "the rest": 4}, "other_spins_edge_below_the_valence_band_top_eV": 3.17, "other_spins_edge_above_the_conduction_band_bottom_eV": 0.34, "top_and_bottom_have_opposite_spins": false}, "ground_state": {"method": "r²SCAN+rVV10", "program": "our DFT code", "energy_above_hull_meV_per_atom": 32, "magnetic_order": "ferromagnetic", "kind_of_order_is_decided_in_this_method": false}, "notes_on_the_results": {"notes": ["Part of Pa 6d lies far down, among the s bands, which pull its lower mark down to −16.3 eV, and can pull its centre too, which comes out at −6.87 eV, so neither is given as a value.", "The highest energy at which Rb 4p holds most of the states is −11.24 eV, and the next band begins 6.05 eV above that. The highest energy at which K 3p holds most of the states is −13.94 eV, and the next band begins 2.60 eV above that.", "The remaining notes are on the crystal's structure and ground state.", "The ground state's moments on protactinium are the spins alone, without the orbital moments that spin–orbit coupling brings. The real moments on protactinium, and their order, may be quite different, or they may vanish.", "The magnetic order is undecided, since the lowest states are too close to rank with confidence. The spins lie 7.6 Å or more apart and hardly couple, so they would be paramagnetic at all but the lowest temperatures."]}, "run_times": {"this_property": ["Our DFT code, r²SCAN+rVV10 single point with density of states (18 atoms, 48 k-points, 405-point k-mesh for the density of states, spin-polarised): 97 s on 16 vCPUs (Intel Xeon)."]}}